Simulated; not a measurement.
{"formula": "K3VO(CO3)(O2)2", "space_group": "Cm", "property": "orbital make-up of the electronic states", "method": {"name": "r²SCAN, with Löwdin's projections of the states", "program": "our DFT code", "known_error": "In our tests on 61 crystals, our DFT code and VASP agreed within 0.05 eV on a centre and 1 point on a share nine times in ten, but another choice of orbitals often changes a share by 10 to 60% of itself, and typically moves a centre by 0.1 eV, or by 0.3 for an early metal's d and 0.7 for a metal's p."}, "notes": ["Our DFT code projects the states on free atoms' orbitals, made orthogonal by Löwdin's method, and our own script averages over energy, so counts and shares are approximate.", "A shell's centre is the mean energy of the middle 80% of its filled states, over all its element's atoms, and its marks are the means around their 10% and 90% points. Its count includes its share of the bonds, so a formally empty shell has one too.", "What a shell has below the lowest energy that is counted, as in the 2s bands of N, O and F, is left out, so its count can be short.", "Energies are from the valence-band top, and states are counted down to −12 eV, or −17 for K 3p. A shell may have gaps between its marks, so its centre is a mean and needn't be a level. Weight in a distant band can pull a mark far out, and the centre too.", "The shares of the highest filled and the lowest empty state are means over any states that are degenerate with them. Those within 0.3 eV can differ, since a flatter band nearby can outweigh that state.", "The rest of the states lies in shells that aren't named, such as most elements' outer s, or in no orbital, as between the atoms. Most metals' empty p shells aren't projected on, so their neighbours' counts and shares take in part of that weight.", "The remaining notes are on the crystal's structure and ground state.", "In a chromate or an alkali metal's vanadate, the gap in r²SCAN can be too wide, as four were by 15 to 23% in our tests."], "structure": {"cell": {"a": 8.876, "b": 9.232, "c": 5.583, "beta": 122.79}, "sites": [["K", "2a", 0, 0, 0], ["K", "4b", 0.0341, 0.2831, 0.5446], ["V", "2a", 0.4019, 0, 0.9065], ["C", "2a", 0.7416, 0, 0.2595], ["O", "2a", 0.2971, 0, 0.5618], ["O", "2a", 0.6432, 0, 0.3637], ["O", "2a", 0.6518, 0, 0.9786], ["O", "2a", 0.9099, 0, 0.4076], ["O", "4b", 0.2888, 0.1395, -0.0028], ["O", "4b", 0.4258, 0.2073, 0.9705]], "relaxed_in": "r²SCAN", "starting_structure": "a measured one from the Crystallography Open Database"}, "values": {"filled_shells": {"K 3p": {"electrons_per_atom": 6.0, "centre_eV": -12.14, "lower_mark_eV": -12.3, "upper_mark_eV": -12.0}, "V 3d": {"electrons_per_atom": 2.9, "centre_eV": -3.52, "lower_mark_eV": -6.0, "upper_mark_eV": -1.7}, "C 2p": {"electrons_per_atom": 1.4, "centre_eV": -6.36, "lower_mark_eV": -6.8, "upper_mark_eV": -5.3}, "O 2p": {"electrons_per_atom": 4.6, "centre_eV": -3.48, "lower_mark_eV": -6.4, "upper_mark_eV": -0.6}}, "shares_within_0.3_eV_of_the_valence_band_top_percent": {"O 2p": 98, "the rest": 2}, "shares_within_0.3_eV_of_the_conduction_band_bottom_percent": {"V 3d": 69, "O 2p": 26, "the rest": 4}, "shares_of_the_highest_filled_state_percent": {"O 2p": 99, "the rest": 1}, "shares_of_the_lowest_empty_state_percent": {"V 3d": 69, "O 2p": 24, "the rest": 6}}, "ground_state": {"method": "r²SCAN", "program": "our DFT code", "energy_above_hull_meV_per_atom": 56, "magnetic_order": "none"}, "notes_on_the_results": {"notes": ["The highest energy at which K 3p holds most of the states is −11.92 eV, and the next band begins 3.55 eV above that."]}, "run_times": {"this_property": ["Our DFT code, r²SCAN single point with density of states (13 atoms, 150 k-points, 1,200-point k-mesh for the density of states): 53 s on 16 vCPUs (AMD EPYC)."]}}